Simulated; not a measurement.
{"formula": "KCa2PuBr8", "space_group": "P2/m", "property": "effective masses", "method": {"name": "r²SCAN+rVV10 without spin–orbit coupling or phonons, as the bare bands' conductivity masses, averaged over each edge's carriers at 300 K", "program": "The DFT code and BoltzTraP2 26.3.1"}, "notes": ["A carrier's mass is the harmonic mean over directions.", "The distance to the next band is the least at one k-point, among the states within 0.1 eV of the edge.", "A density-of-states mass is that of one band with both spins which would hold as many carriers.", "The moments are held in their order, which a real crystal may have lost at 300 K. Another order, even of nearly the same energy, can halve or double a heavy mass.", "Values are capped at 50 mₑ. A heavier mass is only rough, and the interpolation's noise can make it far too light.", "In reality an actinide's 5f bands are much changed by spin–orbit coupling and by correlation, which are left out, so the figures for any edge that is made of them are only a rough guide.", "Coordinates of k are in the reciprocal axes of the conventional cell.", "The remaining notes are on the crystal's structure and ground state.", "A partly filled 5f shell has several states in r²SCAN, and a calculation can end in one that is up to 0.1 eV per atom above the lowest, with another gap and another ranking of the magnetic orders.", "r²SCAN puts the filled 5f levels of plutonium too high and the empty ones too low, so the real gap may be much wider than r²SCAN's, as it was by 1.5 to 2 eV in our tests of three dioxides.", "With spin–orbit coupling a gap in r²SCAN+rVV10 is usually too narrow, so it needn't be nearer the real one than the gap without.", "r²SCAN+rVV10 can choose the wrong magnetic order, or give one to a crystal that really has none."], "caution": "Some of these results are doubtful; see the notes after them.", "structure": {"cell": {"a": 6.618, "b": 8.932, "c": 6.961, "beta": 90.26}, "sites": [["K", "1a", 0, 0, 0], ["Ca", "2l", 0.5, 0.2434, 0.5], ["Pu", "1b", 0, 0.5, 0], ["Br", "2m", 0.2624, 0, 0.6325], ["Br", "2n", 0.2558, 0.5, 0.6574], ["Br", "4o", 0.2551, 0.2723, 0.1573]], "relaxed_in": "r²SCAN+rVV10", "starting_structure": "a calculated one from the Alexandria database"}, "values": {"electron_mass_mₑ": 33, "electron_masses_by_direction_mₑ": {"along [101]": 13, "at 2° from [10−1]": "over 50", "along b": "over 50"}, "electron_density_of_states_mass_mₑ": 13, "effective_density_of_conduction_states_at_300_K_per_cm3": 1.1e+21, "conduction_bottom_at": "zone-boundary point k = (0.5, 0.5, 0)", "distance_to_the_next_conduction_band_of_its_spin_eV": 0.03, "distance_to_the_conduction_bottom_of_the_other_spin_eV": 1.67, "hole_mass_mₑ": "over 50", "hole_masses_by_direction_mₑ": {"at 4° from the normal to the bc plane": "over 50", "at 4° from c": "over 50", "along b": "over 50"}, "hole_density_of_states_mass_mₑ": 19, "effective_density_of_valence_states_at_300_K_per_cm3": 2.1e+21, "valence_top_at": "zone-boundary point k = (0, 0.5, 0)", "distance_to_the_next_valence_band_of_its_spin_eV": 0.04, "distance_to_the_valence_top_of_the_other_spin_eV": 1.18}, "ground_state": {"method": "r²SCAN+rVV10", "program": "dft", "energy_above_hull_meV_per_atom": 60, "magnetic_order": "ferromagnetic", "kind_of_order_is_decided_in_this_method": false}, "notes_on_the_results": {"notes": ["Electrons, whose edge lies at the zone-boundary point k = (0.5, 0.5, 0): 12.9 mₑ along [101], 79 at 2° from [10−1] and 1500 along b, with a harmonic mean of 33.0. Their density-of-states mass, that of one band with both spins which would hold as many carriers as all their valleys do, is 12.6 mₑ. At the edge's own wavevector, the next band of its spin lies 0.07 eV higher. Among the states within 0.1 eV of the edge, that vertical distance falls to about 0.03 eV. The other spin's edge lies about 1.67 eV higher.", "The valence band comes within 0.02 eV of its top at the zone-boundary point k = (0.5, 0.5, 0) too.", "Holes, whose edge lies at the zone-boundary point k = (0, 0.5, 0): 270 mₑ at 4° from the normal to the bc plane, 800 at 4° from c and 21000 along b, with a harmonic mean of 600. Their band comes within 0.02 eV of that edge at the zone-boundary point k = (0.5, 0.5, 0), where the gap counts as direct. Their density-of-states mass, that of one band with both spins which would hold as many carriers as all their valleys do, is 18.9 mₑ. At the edge's own wavevector, the next band of its spin lies 0.11 eV lower. Among the states within 0.1 eV of the edge, that vertical distance falls to about 0.04 eV. The other spin's edge lies about 1.18 eV lower.", "HSE06 puts the conduction bottom at zone-boundary point k = (0.5, 0, 0), so the electrons' masses may differ from these.", "HSE06 puts the valence top at zone-boundary point k = (0.5, 0, 0), so the holes' masses may differ from these.", "The gap of these bands, 1.10 eV, is well under HSE06's, 3.41, so their edges may be other states than the real ones, or have other shapes.", "The remaining notes are on the crystal's structure and ground state.", "The ground state's moments on plutonium are the spins alone, without the orbital moments that spin–orbit coupling brings. The real moments on plutonium, and their order, may be quite different, or they may vanish.", "The magnetic order is undecided, since the lowest states are too close to rank with confidence."], "on_the_method": {"known_error": "We have no test on magnets or on bands as narrow as its electrons' and holes', whose masses depend strongly on the functional, and whose real carriers often hop as small polarons."}}, "run_times": {"this_property": ["r²SCAN+rVV10 single point with band energies, 4 runs (12 atoms, 120 k-points, spin-polarised): from 70 s (bands at 48 k-points) to 3.0 min (bands at 320 k-points) on 16 vCPUs (Intel Xeon), summing to 8.1 min.", "BoltzTraP2, band interpolation and Boltzmann transport (12 atoms, 5 bands, 48 irreducible k-points): 3 s on 4 vCPUs (Intel Xeon).", "Together these used 2.1 vCPU-hours."]}}